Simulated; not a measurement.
{"formula": "Y2MnScS6", "space_group": "P2_1/c", "property": "altermagnetism and spin splitting", "method": {"name": "r²SCAN", "program": "dft", "known_error": "Its classing of a given order agreed with a second analysis for all 137 antiferromagnets in our tests, so it is as sure as the calculated order and structure."}, "notes": ["The remaining notes are on the crystal's structure and ground state.", "r²SCAN can choose the wrong magnetic order, or give one to a crystal that really has none."], "caution": "The crystal's structure or ground state is in some doubt; see the notes after the results.", "values": {"is_altermagnet": false, "largest_spin_moment_within_a_sphere_μB": 3.64, "best_other_order_less_best_altermagnet_meV_per_magnetic_atom": -6.4}, "structure": {"cell": {"a": 6.301, "b": 7.052, "c": 11.114, "beta": 124.51}, "sites": [["Y", "4e", 0.2082, 0.1074, 0.749], ["Mn", "2a", 0, 0, 0], ["Sc", "2d", 0.5, 0, 0.5], ["S", "4e", 0.1062, 0.179, 0.4318], ["S", "4e", 0.2554, 0.6745, 0.4398], ["S", "4e", 0.3774, 0.0398, 0.2391]], "relaxed_in": "r²SCAN", "starting_structure": "a calculated one from the Alexandria database"}, "ground_state": {"method": "r²SCAN", "program": "dft", "energy_above_hull_meV_per_atom": 36, "magnetic_order": "antiferromagnetic"}, "notes_on_the_results": {"notes": ["In the calculated order, spins are parallel out to 6.30 Å, and opposed in half of the Mn–Mn pairs at 6.58 Å and in all at 7.05 Å. The real crystal's pattern can be another.", "It isn't an altermagnet, since a translation takes one spin's atoms to the other's, which makes the two spins' bands the same at every k-point. Of the orders that were searched, the best altermagnet lies 6.4 meV per Mn higher. That compares the best order of each sort on the structure and k-points of the search's rougher runs, and so leaves out what each gains by relaxing.", "The remaining notes are on the crystal's structure and ground state.", "In rougher runs, whose k-points may differ, another magnetic order lies only 0.5 meV per Mn above the one that is given, and has a gap in r²SCAN that is about 0.4 eV narrower.", "Without a U, the gap in r²SCAN of a compound with moments on an open d shell can be several times too narrow."]}}